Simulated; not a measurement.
{"formula": "C7H6N4O4", "space_group": "P-1", "property": "effective masses", "method": {"name": "r²SCAN+rVV10 without spin–orbit coupling or phonons, as the bare bands' conductivity masses, averaged over each edge's carriers at 300 K", "program": "The DFT code and BoltzTraP2 26.3.1"}, "notes": ["A carrier's mass is the harmonic mean over directions.", "The distance to the next band is the least at one k-point, among the states within 0.1 eV of the edge.", "Coordinates of k are in the reciprocal axes of the conventional cell."], "caution": "The crystal's structure or ground state is in some doubt; see the notes after the results.", "structure": {"cell": {"a": 4.508, "b": 9.301, "c": 9.624, "alpha": 89.48, "beta": 94.9, "gamma": 102.12}, "sites": [["C", "2i", 0.0124, 0.2438, 0.3834], ["C", "2i", 0.0271, 0.2464, 0.1345], ["C", "2i", 0.1095, 0.1845, 0.2635], ["C", "2i", 0.127, 0.6413, 0.8755], ["C", "2i", 0.1556, 0.6464, 0.6255], ["C", "2i", 0.2174, 0.588, 0.754], ["C", "2i", 0.2699, 0.0669, 0.2643], ["H", "2i", 0.0865, 0.2014, 0.0402], ["H", "2i", 0.1879, 0.5974, 0.9758], ["H", "2i", 0.2301, 0.6065, 0.5321], ["H", "2i", 0.3259, 0.0144, 0.3605], ["H", "2i", 0.4457, 0.1145, 0.9412], ["H", "2i", 0.4707, 0.1398, 0.7593], ["O", "2i", 0.0474, 0.763, 0.3812], ["O", "2i", 0.2781, 0.1215, 0.5453], ["O", "2i", 0.3702, 0.397, 0.8714], ["O", "2i", 0.5119, 0.4439, 0.663], ["N", "2i", 0.0845, 0.1974, 0.5244], ["N", "2i", 0.3468, 0.0225, 0.1464], ["N", "2i", 0.3779, 0.4688, 0.7631], ["N", "2i", 0.476, 0.9093, 0.1495]], "relaxed_in": "r²SCAN+rVV10", "starting_structure": "a measured one from the Crystallography Open Database"}, "values": {"electron_mass_mₑ": 4.2, "electron_masses_by_direction_mₑ": {"at 28° from a": 2.4, "at 18° from [111]": 5.1, "at 2° from [11−1]": 11}, "electron_density_of_states_mass_mₑ": 4.3, "effective_density_of_conduction_states_at_300_K_per_cm3": 2.2e+20, "conduction_bottom_at": "zone-boundary point k = (0.5, 0, −0.5)", "distance_to_the_next_conduction_band_eV": 0.01, "hole_mass_mₑ": 4.1, "hole_masses_by_direction_mₑ": {"at 7° from a": 1.9, "at 13° from c": 6.5, "at 14° from the normal to the ac plane": 20}, "hole_density_of_states_mass_mₑ": 4.1, "effective_density_of_valence_states_at_300_K_per_cm3": 2.1e+20, "valence_top_at": "zone-boundary point k = (0.5, 0, 0)", "distance_to_the_next_valence_band_eV": 0.02}, "ground_state": {"method": "r²SCAN+rVV10", "program": "dft", "energy_above_hull_meV_per_atom": 545, "magnetic_order": "none"}, "notes_on_the_results": {"notes": ["The remaining notes are on the crystal's structure and ground state.", "Its volume ends 9% smaller than in the measured structure from which it began. The calculation leaves out thermal and zero-point expansion.", "In our tests on crystals of molecules, so narrow a gap in r²SCAN+rVV10 was typically 25 to 40% narrower than HSE06's, which may itself be too narrow."], "on_the_method": {"known_error": "We have no test on crystals of molecules or on bands as narrow as its electrons' and holes', whose masses depend strongly on the functional, and whose real carriers often hop as small polarons."}}, "run_times": {"this_property": ["r²SCAN+rVV10 single point with band energies, 5 runs (42 atoms, 24 k-points): from 12 s (bands at 74 k-points) to 29 s (bands at 320 k-points) on 16 vCPUs (AMD EPYC), summing to 98 s.", "BoltzTraP2, band interpolation and Boltzmann transport (42 atoms, 6 bands, 502 irreducible k-points): 5 s on 4 vCPUs (AMD EPYC).", "Together these used 26 vCPU-minutes."]}}